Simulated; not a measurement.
{"formula": "SrAg6In6", "space_group": "Immm", "property": "relaxed structure and formation energy", "method": {"name": "r²SCAN", "program": "dft", "known_error": "On alloys and other crystals with few anions or none in our tests, it missed measured formation enthalpies by 0.05 eV per atom and volumes by 1.5% on average. Its competing phases and elements may have used any of our builds. Put on one zero, their energies agreed within 0.13 meV per atom in nine of ten, but about one magnetic run in fifty ended in another state."}, "notes": ["A learned potential took the relaxation's first steps, and DFT finished it. No distortion of lower symmetry was looked for, except any that an order of spins or orbitals brings, so the crystal may be unstable against one.", "The hull is built from a list of measured and predicted phases of these elements, in the same method. Most of those were relaxed by a learned potential and then loosely by DFT, which in a few left the potential's cell as it was.", "In our tests the cohesive energies of 22 transition metals missed by 0.4 eV per atom on average, and a compound carries its elements' errors in proportion.", "The states at the Fermi level are averaged over about 0.1 eV.", "A label such as Ag1 counts that element's sites, in the structure's order.", "The formation energy is relative to fcc Sr (ferromagnetic in r²SCAN, unlike the real metal; the moments lower that metal by about 8 meV per Sr atom), fcc Ag and tetragonal In.", "Our list of phases has no other structure of this formula, so none was compared."], "structure": {"cell": {"a": 5.779, "b": 9.762, "c": 9.898}, "sites": [["Sr", "2a", 0, 0, 0], ["Ag", "4h", 0, 0.2699, 0.5], ["Ag", "8k", 0.25, 0.25, 0.25], ["In", "4g", 0, 0.3478, 0], ["In", "4i", 0, 0, 0.3485], ["In", "4j", 0.5, 0, 0.1961]], "relaxed_in": "r²SCAN", "before_relaxation": {"source": "a calculated one from the Alexandria database", "space_group": "Immm", "cell": {"a": 5.846, "b": 9.874, "c": 9.984}, "sites": [["Sr", "2a", 0, 0, 0], ["Ag", "4h", 0, 0.2722, 0.5], ["Ag", "8k", 0.25, 0.25, 0.25], ["In", "4g", 0, 0.3478, 0], ["In", "4i", 0, 0, 0.3498], ["In", "4j", 0.5, 0, 0.1955]]}}, "values": {"formation_energy_eV_per_atom": -0.209, "energy_above_hull_meV_per_atom": 0, "cohesive_energy_eV_per_atom": 2.78, "band_gap_eV": 0.0, "states_at_fermi_level_per_eV_per_atom": 0.32, "unenhanced_sommerfeld_coefficient_mJ_per_K2_per_mol_of_atoms": 0.76, "density_g_per_cm3": 8.47, "volume_Å3_per_atom": 21.48, "magnetic_order": "none", "dimensions_of_bonding": 3, "is_polar": false, "nearest_neighbours_Å": {"Ag–Ag": 2.87, "Ag–In": 2.89, "In–In": 2.97, "Sr–In": 3.4}, "neighbours": {"Sr": "8 In (2 at 3.40, 2 at 3.45 and 4 at 3.48 Å) and 12 Ag (4 at 3.66 and 8 at 3.76 Å)", "Ag1": "4 Ag at 2.87 Å, 6 In (2 at 2.97, 2 at 3.03 and 2 at 3.11 Å) and 2 Sr at 3.66 Å [distorted icosahedron]", "Ag2": "4 Ag (2 at 2.87 and 2 at 2.89 Å), 6 In (2 at 2.89, 2 at 3.00 and 2 at 3.02 Å) and 2 Sr at 3.76 Å [icosahedron]", "In1": "7 In (1 at 2.97, 2 at 3.36 and 4 at 3.58 Å), 6 Ag (4 at 3.02 and 2 at 3.11 Å) and 1 Sr at 3.40 Å", "In2": "6 Ag (4 at 3.00 and 2 at 3.03 Å), 7 In (1 at 3.00, 2 at 3.26 and 4 at 3.58 Å) and 1 Sr at 3.45 Å", "In3": "6 Ag (4 at 2.89 and 2 at 2.97 Å), 4 In (2 at 3.26 and 2 at 3.36 Å) and 2 Sr at 3.48 Å"}, "lowest_mixture_of_other_formulas": [{"formula": "Ag3In", "space_group": "Pmmn", "share_of_atoms": 0.431, "formation_energy_eV_per_atom": -0.054, "structure_is_by_analogy": true}, {"formula": "SrAgIn3", "space_group": "I4mm", "share_of_atoms": 0.385, "formation_energy_eV_per_atom": -0.415, "structure_is_by_analogy": true}, {"formula": "AgIn2", "space_group": "Fm-3m", "share_of_atoms": 0.185, "formation_energy_eV_per_atom": -0.066, "structure_is_by_analogy": true}], "energy_above_that_mixture_meV_per_atom": -14}, "notes_on_the_results": {"notes": ["The AgIn₂ in the mixture lies 19 meV per atom below a measured form, which is in space group I4/mcm (COD 1509415).", "The relaxed crystal is itself among the listed phases, one from Alexandria.", "No lower state came from starting with parallel spins."]}, "run_times": {"relaxation_and_ground_state": ["The learned potential PET-MAD, first guess at the structure, which DFT may not use (13 atoms): 12 s on 4 vCPUs (AMD EPYC).", "r²SCAN single point, 4 runs (13 atoms): from 13 s (108 k-points, light settings) to 27 s (108 k-points, spin-polarised, light settings) on 4 vCPUs (AMD EPYC), summing to 79 s.", "r²SCAN single point (13 atoms, 320 k-points): 13 s on 16 vCPUs (AMD EPYC).", "r²SCAN relaxation (13 atoms, 160 k-points, 5 steps): 14 s on 16 vCPUs (AMD EPYC).", "r²SCAN single point with band energies (13 atoms, 160 k-points, bands at 136 k-points): 19 s on 16 vCPUs (AMD EPYC).", "Together these used 18 vCPU-minutes."]}}